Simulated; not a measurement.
{"formula": "Te4O9", "space_group": "R-3", "property": "point defect", "of": {"defect": "interstitial H"}, "method": {"name": "r²SCAN+rVV10 supercell at one k-point, searched from several starting structures in PBEsol, corrected for its size, and set against HSE06's band edges", "program": "VASP 6.6.1, with our DFT code for the band edges and the permittivity, and pydefect 0.10.1 for the correction", "known_error": "This sort of defect wasn't checked systematically, but donors' levels deeper than 0.1 eV were 0.4 eV from measured ones on average, and anion vacancies' 0.6 eV; formation energies were 0.5 eV off for Schottky and Frenkel pairs, nearly all in halides, and a like calculation of neutral oxygen vacancies was 0.8 eV off."}, "notes": ["Charges from +1 to −1 were calculated, in a supercell of 104 atoms whose images lie 11.8 Å apart. There, at one mean-value k-point, away from Γ, VASP relaxed 13 defect structures with PBEsol, and then, with r²SCAN+rVV10, the best at each charge that the defect held. A relaxation stops, often at its first step in the second functional, once it is predicted to gain under 4 meV more in the first or 8 meV in the second, and that gain is counted. One that runs out of steps may have up to 50 meV left. The size correction (after Kumagai and Oba) uses a static permittivity of 7 to 22 by axis.", "Only its likeliest places were calculated, so a lower one may have been missed. Only the nearest neighbours are listed, so longer bonds may be left out. HSE06 often makes so wide a gap too narrow, by a few tenths of an eV or, in the widest, by over 2 eV, so levels may lie further from one edge or both than is given, and one just inside the true gap may be missed. The edges' error also passes into the formation energies of charged states, and of those with a shallow or localised carrier.", "The remaining notes are on the crystal's structure and ground state.", "The gap in r²SCAN+rVV10 is typically 20 to 30% too narrow, by our tests."], "caution": "Some of these results are doubtful; see the notes after them.", "structure": {"cell": {"a": 9.327, "c": 14.463}, "sites": [["Te", "6c", 0, 0, 0.1817], ["Te", "18f", 0.0214, 0.2847, 0.5808], ["O", "18f", 0.0187, 0.1736, 0.2593], ["O", "18f", 0.0303, 0.7713, 0.5461], ["O", "18f", 0.0328, 0.1795, 0.9004]], "relaxed_in": "r²SCAN+rVV10", "starting_structure": "a measured one from the Crystallography Open Database"}, "values": {"host_band_gap_eV": 3.57, "stable_charges": [1, -1], "further_charges_may_be_stable": true, "transition_levels": [{"charges": "+1/-1", "above_valence_band_eV": 2.57, "below_conduction_band_eV": 1.0}], "formation_energy_with_fermi_level_at_valence_band_top_eV": {"+1": -1.41, "-1": 3.72}, "formation_energy_with_fermi_level_in_mid_gap_eV": 0.37, "growth_for_these_energies": {"chemical_potentials_from_elements_at_0_K_eV": {"H": -1.26}, "in_equilibrium_with": ["solid TeO₂ from the Materials Project", "solid HTeO₃ from the Materials Project"]}}, "ground_state": {"method": "r²SCAN+rVV10", "program": "our DFT code", "energy_above_hull_meV_per_atom": 0, "magnetic_order": "none"}, "notes_on_the_results": {"notes": ["Aligned by the mean electrostatic potential, HSE06's valence-band top lies 0.53 eV below r²SCAN+rVV10's, and its conduction-band bottom 0.28 eV above r²SCAN+rVV10's, whose gap is 2.76 eV with the supercell's settings. These values leave out spin–orbit coupling, which hardly changes the ground state's gap. Unless it is said below, a deep level stays put while those edges move, so its depth changes by that edge's shift.", "The level (+1/−1) is where those two charges cross, but the charge 0 may be stable between them, since the search for a trapped electron found only one that has at most a quarter of its orbital on any one atom, and whose depth this method can't give. Such a carrier can still be a small polaron that one atom shares with its neighbours. By r²SCAN or r²SCAN+rVV10, with the self-interaction taken out, most that we examined had over two thirds of their orbital on seven atoms. The charge of −1 may not be stable at all, since the state at a charge of 0 may lie lower.", "At a charge of +1, it has 1 O at 1.01 Å. At a charge of −1, it has 1 O at 1.01 Å, and one O atom has moved 0.8 Å towards it.", "By these energies the crystal can't form from O₂ at 1000 K and 1 bar (−1.10 eV for O), so the growth that needs the least of that gas is taken, whether or not it is the best. From H₂ gas at 1000 K and 1 bar, whatever else that would form, H⁺ costs −1.97 eV with the Fermi level at the valence-band top.", "These further numbers aren't settled. A state at a charge of 0 isn't counted, since a carrier might trap itself more deeply. If it is counted, then by r²SCAN+rVV10's own states, at +1, 0 and −1, the metastable (+1/0) lies 0.73 eV below the conduction-band bottom. At a charge of 0 the search for a trapped electron found one that is bound by 0.78 eV, but only 24% of it lies on its leading atom. The distortion that traps the electron costs 0.98 eV, so that its light would peak at 1.81 eV.", "H is bonded at −1 as it is at +1, so it isn't a hydride there, and the two electrons are on the host.", "Steam and hydrogen's other gaseous compounds are counted only as solids at 0 K, so in a crystal that hydrogen reduces easily the true formation energy is higher. With the Fermi level less than 1.41 eV above the valence-band top its energy is below zero, so it would form until it had pushed the Fermi level back."]}, "run_times": {"this_property": ["Our DFT code, r²SCAN single point (26 atoms, 32 k-points): 16 s on 4 vCPUs (Intel Xeon).", "Our DFT code, r²SCAN single point (26 atoms, 5×5×5 k-mesh): 8 s on 16 vCPUs (Intel Xeon).", "Our DFT code, r²SCAN single point with band energies, 3 runs (26 atoms, 32 k-points): from 12 s (bands at 15 k-points) to 16 s (bands at 48 k-points) on 16 vCPUs (AMD EPYC), summing to 43 s.", "Our DFT code, r²SCAN single point with band energies (26 atoms, 50 k-points, bands at 4 k-points): 10 s on 4 vCPUs (AMD EPYC).", "Our DFT code, HSE06 single point with band energies (26 atoms, 32 k-points, bands at 1 k-point): 55 s on 16 vCPUs (AMD EPYC).", "Our DFT code, r²SCAN DFPT Γ-point phonons, permittivity and Born charges with their ground state (26 atoms, 50 k-points, 72-point k-mesh for the field's response in a reduced basis): 12 min on 16 vCPUs (AMD EPYC).", "pydefect, finite-size charge corrections, 21 runs: 2 to 4 s each on 4 vCPUs (Intel Xeon), summing to 57 s.", "Its runs, timed or not, include those on the perfect crystal, and any on an element, but not those behind its hull of competing phases."]}}